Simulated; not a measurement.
{"formula": "RbLiMnSe2", "space_group": "I-4m2", "property": "refractive index and optical absorption", "method": {"name": "r²SCAN+rVV10 by independent particles, moved to HSE06's gap, without excitons, local fields, phonons or spin–orbit coupling", "program": "dft", "known_error": "We have no test on magnets, and in our tests on 54 other crystals with direct gaps over 1.2 eV, it missed the refractive index measured below the gap by 3% on average."}, "notes": ["In a magnet one shift for all transitions is crude, and those within an ion's own shell, which colour many such crystals, are missing.", "The onsets share the error of HSE06's gap. In our tests on eight chalcogenides of divalent manganese, HSE06 missed the measured gap by 0.3 eV on average, and was about 1 eV too narrow in the one oxide.", "The remaining notes are on the crystal's structure and ground state.", "Without a U, the gap in r²SCAN+rVV10 of a compound with moments on an open d shell can be several times too narrow.", "r²SCAN+rVV10 can choose the wrong magnetic order, or give one to a crystal that really has none."], "caution": "Some of these results are doubtful; see the notes after them.", "values": {"refractive_index_at_long_wavelengths": 2.14, "electronic_permittivity": 4.57, "refractive_index_at_589_nm": 2.24, "refractive_index_at_589_nm_by_polarisation": {"across c": 2.28, "along c": 2.16}, "birefringence_at_long_wavelengths": 0.093, "birefringence_at_589_nm": 0.125, "abbe_number": 14, "onset_of_direct_absorption_at_1_per_μm_eV": 3.49, "onset_above_band_gap_eV": 0.35, "onset_of_direct_absorption_at_10_per_μm_eV": 3.8, "direct_absorption_at_589_nm_per_μm": 0, "efficiency_of_an_ideal_solar_cell_0.5_μm_thick_by_direct_absorption_percent": 1.1}, "structure": {"cell": {"a": 4.207, "c": 13.938}, "sites": [["Rb", "2a", 0, 0, 0], ["Li", "2c", 0, 0.5, 0.25], ["Mn", "2d", 0, 0.5, 0.75], ["Se", "4e", 0, 0, 0.3521]], "relaxed_in": "r²SCAN+rVV10", "starting_structure": "a calculated one, made by putting other elements into a structure from the Materials Project or the Crystallography Open Database and relaxing it with the learned potential PET-OMat"}, "ground_state": {"method": "r²SCAN+rVV10", "program": "dft", "energy_above_hull_meV_per_atom": 0, "magnetic_order": "antiferromagnetic"}, "notes_on_the_results": {"notes": ["Every transition is moved up by 0.85 eV, which makes the least direct gap 3.47 eV, as in HSE06. The band gap in HSE06 is 3.14 eV, and without phonons nothing is absorbed between the two.", "The transition across r²SCAN+rVV10's least direct gap is weak: its Kane energy 2|p|²/m is 0.23 eV, as a mean over polarisations (0.00 across c and 0.69 along c). The first transition at that point whose mean Kane energy is 1 eV or more lies 0.30 eV higher.", "Some polarisation reaches 1 per μm at 3.47 eV, and each has done so by 3.58 eV. But they don't all reach it at once until 3.80 eV.", "Up to 10 eV, the mean ε₂, smoothed by 0.1 eV, has peaks of 5.3 at 4.2 eV, 4.7 at 5.6 eV and 5.9 at 7.3 eV.", "Sunlight (AM1.5G) offers 1.2 mA/cm² above the band gap of 3.14 eV, of which a film 500 nm thick on a mirror, with no reflection at its front, absorbs 0.4 by direct transitions. With only the radiative loss of a perfect absorber with that gap, a film's efficiency would be 1.1%. With so indirect a gap a real film also absorbs with a phonon's help, as silicon does, and could be far more efficient.", "The order of its spins splits polarisations that the given structure makes alike, so the spread of the onsets is unsure, and the birefringence may owe something to that order."]}, "run_times": {"this_property": ["HSE06 single point with band energies (10 atoms, 36 k-points, bands at 4 k-points, spin-polarised): 38 s on 16 vCPUs (AMD EPYC).", "r²SCAN+rVV10 single point with independent-particle optics (10 atoms, 160 k-points, 80-point k-mesh for the optics, 115 bands, k·p interpolation between the k-points, spin-polarised): 30 s on 16 vCPUs (AMD EPYC).", "r²SCAN+rVV10 single point with independent-particle optics (10 atoms, 160 k-points, 1 k-point for the optics, 31 empty bands, spin-polarised): 43 s on 16 vCPUs (AMD EPYC).", "Together these used 30 vCPU-minutes."]}}